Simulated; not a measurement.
{"formula": "BaVO3", "space_group": "Cm", "property": "relaxed structure and formation energy", "method": {"name": "r²SCAN+U (U = 1 eV on V)", "program": "dft", "known_error": "On oxides and halides with a U in our tests, it missed measured formation enthalpies by 0.03 eV per atom and volumes by 1% on average. Its competing phases and elements may have used one too. Put on one zero, their energies agreed within 0.13 meV per atom in nine of ten, but about one magnetic run in fifty ended in another state."}, "notes": ["A learned potential took the relaxation's first steps, and DFT finished it. No distortion of lower symmetry was looked for, except any that an order of spins or orbitals brings, so the crystal may be unstable against one.", "The hull is built from a list of measured and predicted phases of these elements, in the same method. Most of those were relaxed by a learned potential and then loosely by DFT, which in a few left the potential's cell as it was.", "The energies of the metals with a U, and of O₂, F₂ and Cl₂, each have a shift that is fitted to measured formation enthalpies.", "A label such as Ba1 counts that element's sites, in the structure's order.", "The formation energy is relative to bcc Ba, V's fitted energy and O₂'s fitted energy.", "In our tests on oxides, the gap in r²SCAN with a U missed measured ones by 0.5 eV on average, and was about as often too wide as too narrow.", "r²SCAN+U can choose the wrong magnetic order, or give one to a crystal that really has none.", "With a U, an order of the d orbitals can distort a crystal far more than it really does."], "caution": "Some of these results are doubtful; see the notes after them.", "values": {"formation_energy_eV_per_atom": -2.888, "energy_above_hull_meV_per_atom": 67, "band_gap_eV": 0.38, "gap_is_direct": false, "least_direct_gap_eV": 0.58, "density_g_per_cm3": 5.88, "volume_Å3_per_atom": 13.35, "magnetic_order": "ferromagnetic", "kind_of_order_is_decided_in_this_method": true, "net_moment_μB_per_formula_unit": 1.0, "dimensions_of_bonding": 3, "is_polar": true, "nearest_neighbours_Å": {"V–O": 1.81, "Ba–O": 2.83}, "neighbours": {"Ba1, Ba2 and Ba3": "12 O at 2.83 to 3.02 Å", "V1": "6 O at 1.81 to 2.04 Å [VO₆ octahedron, uneven bonds, angles 78 to 99°]", "V2": "6 O (1 at 1.86, 4 at 1.89 and 1 at 1.92 Å) [VO₆ octahedron, angles 84 to 95°]", "V3": "6 O at 1.91 to 2.04 Å [VO₆ octahedron, angles 79 to 98°]", "O1, O3, O4 and O5": "2 V at 1.86 to 2.04 Å (80 to 83° apart) and 4 Ba at 2.83 to 2.98 Å", "O2 and O6": "2 V at 1.81 to 2.01 Å (177 to 179° apart) and 4 Ba at 2.84 to 3.02 Å"}, "shortest_distances_of_other_pairs_Å": {"V–V": 2.52, "Ba–V": 3.44, "Ba–Ba": 3.87}, "lowest_mixture_of_other_formulas": [{"formula": "Ba3V2O8", "space_group": "R-3m", "share_of_atoms": 0.843, "formation_energy_eV_per_atom": -3.077, "structure_is_from": "the Materials Project"}, {"formula": "BaV10O15", "space_group": "Cmce", "share_of_atoms": 0.141, "formation_energy_eV_per_atom": -2.559, "structure_is_from": "the Materials Project"}, {"formula": "V", "share_of_atoms": 0.016}], "energy_above_that_mixture_meV_per_atom": 67}, "structure": {"cell": {"a": 9.946, "b": 5.745, "c": 7.747, "beta": 115.17}, "sites": [["Ba", "2a", 0, 0, 0], ["Ba", "2a", 0.2133, 0, 0.6454], ["Ba", "2a", 0.4271, 0, 0.2855], ["V", "2a", 0.592, 0, 0.7789], ["V", "2a", 0.7177, 0, 0.1478], ["V", "2a", 0.8348, 0, 0.5066], ["O", "2a", 0.5109, 0, 0.9747], ["O", "2a", 0.708, 0, 0.6518], ["O", "2a", 0.9195, 0, 0.3087], ["O", "4b", 0.1935, 0.2779, 0.3125], ["O", "4b", 0.232, 0.2756, 0.9778], ["O", "4b", 0.4596, 0.2487, 0.6441]], "relaxed_in": "r²SCAN+U (U = 1 eV on V)", "before_relaxation": {"source": "a guess, made by putting other elements into another crystal's structure, and relaxing or resizing it with learned potentials", "space_group": "R-3m", "cell": {"a": 5.708, "c": 20.936}, "sites": [["Ba", "3a", 0, 0, 0], ["Ba", "6c", 0, 0, 0.2139], ["V", "3b", 0, 0, 0.5], ["V", "6c", 0, 0, 0.379], ["O", "9e", 0.5, 0, 0], ["O", "18h", 0.1505, 0.8495, 0.5565]]}}, "notes_on_the_results": {"notes": ["The crystal's relaxation began in space group R-3m with 15 atoms in the primitive cell, and didn't keep that symmetry.", "Through their 12 O, Ba1 and Ba3 each share faces with 7 Ba and 7 V, and corners with 9 Ba and 3 V. Through its 12 O, Ba2 shares faces with 8 Ba and 6 V, and corners with 6 Ba and 6 V. Through their 6 O, V1 and V3 each share faces with 7 Ba and 1 V, and corners with 3 Ba and 3 V (V–O–V 177 to 179°). Through its 6 O, V2 shares faces with 6 Ba and 2 V, and corners with 6 Ba.", "Another structure of this formula, one from the Materials Project in space group C2, lies 1 meV per atom below the crystal, which counts as a tie, and its volume is about 2% smaller.", "The lowest calculated mixture of competing phases rests on the fitted energy of V, with which that metal's compounds are usually off by 0.1 eV for each of its atoms, and seldom by over 0.3. Alloys and other metal-rich compounds of V are left out in r²SCAN+U, and one of them might lower the mixture.", "Occupations of the d shells' natural orbitals, out of 1 for each spin, with U = 1 eV on V: V2, majority 0.41, 0.39, 0.38, 0.31, 0.30 and minority 0.37 × 2, 0.25, 0.23 × 2; V3, majority 0.88, 0.75, 0.31, 0.28, 0.25 and minority 0.26, 0.23, 0.15, 0.12, 0.10; V1, majority 0.92, 0.35 × 2, 0.34, 0.28 and minority 0.30, 0.27, 0.18, 0.16, 0.12.", "The electrons with a U may settle in several states, and this is the lowest that a search found in this cell. The orbitals with a U have less symmetry than the starting structure, and the atoms were free to follow.", "The band gap is indirect, from the zone-boundary point k = (1, 0, 0) to the zone-boundary point k = (0, 0, 0.5). Both edges of the gap belong to the majority spin. The least direct gap within one spin lies at a point near k = (0.73, 0.13, −0.66). Here k is in the reciprocal axes of the conventional cell."]}, "run_times": {"relaxation_and_ground_state": ["The learned potential PET-OMat, first guess at the structure, which DFT may not use (15 atoms): 12 s on 4 vCPUs (AMD EPYC).", "r²SCAN+U single point, 19 runs (15 atoms): from 13 s (24 k-points, spin-polarised, light settings) to 46 s (48 k-points, spin-polarised) on 4 vCPUs, summing to 8.0 min.", "r²SCAN+U single point, 15 runs (spin-polarised): from 13 s (15 atoms, 100 k-points, light settings) to 55 s (30 atoms, 60 k-points, light settings) on 16 vCPUs (AMD EPYC), summing to 6.8 min.", "r²SCAN+U search for the lowest filling of the orbitals, 3 runs (15 atoms, spin-polarised, light settings): from 14 s (15 k-points) to 3.3 min (16 k-points) on 4 vCPUs, summing to 4.9 min.", "r²SCAN+U relaxation, 10 runs: from 21 s (15 atoms, 96 k-points, 11 steps) to 19 min (30 atoms, 120 k-points, spin-polarised, 23 steps) on 16 vCPUs (AMD EPYC), summing to 33 min.", "r²SCAN+U single point, 2 runs (30 atoms, spin-polarised, light settings): 69 s (48 k-points) and 73 s (50 k-points) on 16 vCPUs (AMD EPYC).", "r²SCAN+U single point with band energies, 3 runs (15 atoms, 192 k-points, spin-polarised): from 27 s (bands at 45 k-points) to 48 s (bands at 181 k-points) on 16 vCPUs (AMD EPYC), summing to 1.8 min.", "Together these used 12 vCPU-hours."]}}